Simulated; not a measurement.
{"material": "amorphous SiO₂/largely crystalline HfO₂ with an oxide layer of 75% Ti and 25% C", "family": "dipole layers between amorphous silica and largely crystalline hafnia", "design": {"dopant": "Ti", "codopant": "C", "share": 25}, "added_cations_1e14_per_cm2": {"C": 1.81, "Ti": 5.44}, "method": "Learned potentials made this structure. NEP89 quenched the two films, and PET-MAD relaxed them, and then, with every mass set to 25 u, melted the middle of the stack at 5000 K, held it at 3200 K for 4.5 ps, cooled it to 1400 K in 9 ps and then to 100 K, and relaxed it. r²SCAN at 500 eV (PAW, Γ point, dipole correction) then relaxed it for up to 12 steps, towards 0.12 eV/Å. Atoms tagged 0 stayed where the potentials put them, and those tagged 2 moved as one body. The undoped stacks' and crystalline oxides' values were calculated beforehand in the DFT code, with the same PAW files. A threshold shift is the vacuum step of a blank, which is the same stack with a layer of HfO₂, less this stack's. In trials with C alone, no chain of bonds joined the silica to the hafnia in 12 of 16 cells. The shift of such a cell is that of two separate faces with the oxide between them, and not of a bonded gate stack. About half of the carbon was free CO₂.", "check_against_measurements": "This method missed its check: for six elements, differences between mean shifts were 0.32 V off, where 0.25 was allowed and predicting no change gives 0.44. That supports a large change's direction, and not its size. The other quantities are unchecked. No measured shift was compared for C. Measured with Ti alone, in other stacks: about +0.25 V for 1 nm of its oxide (Maeng et al., Applied Physics Letters 96, 082905, 2010).", "limits": "There is no silicon channel, gate metal or fixed charge, and the layer was put at the interface by hand. The potentials have no explicit long-range electrostatics. PET-MAD's energies favour large dipoles more than r²SCAN's do, so it probably exaggerates differences between layers. The slab's free faces can set its gap. The melt's height is fixed by an assumed volume for each oxide, which the added thickness mostly repeats.", "note": "This is one small glass. Its step scatters from glass to glass by 0.6 to 1.2 V, depending on the layer, so only the mean of many is a prediction. A state's shares are as the DFT code divides it among the atoms, and another division would give other shares.", "zero_of_the_shifts": "The blank only adds HfO₂ to HfO₂, which should shift nothing, yet its vacuum step lies 0.26 ± 0.05 V from that of the stack with no layer, for an unknown cause. So the zero of these shifts is unsure by about that much, and those from the blank were mostly more negative than the measured ones. This layer's mean shift is negative from the blank and positive from the stack with no layer, so the calculation doesn't show which way it moves a threshold.", "threshold_shift_of_all_cells_V": {"mean": -0.143, "standard_error": 0.059, "cells": 124, "mean_from_the_stack_with_no_layer": 0.131}, "r2SCAN": {"vacuum_step_hafnia_less_silica_eV": -0.812, "slab_gap_eV": 3.426, "highest_filled_state_shares": {"Si": 0.0, "O": 0.95, "Hf": 0.04, "Ti": 0.0, "C": 0.0}, "lowest_empty_state_shares": {"Si": 0.0, "O": 0.19, "Hf": 0.04, "Ti": 0.78, "C": 0.0}, "threshold_shift_V": -0.804, "largest_force_left_eV_per_angstrom": 0.531, "dopants": {"C": {"effective_coordination_number": 1.97, "oxygen_bond_angstrom": 1.16, "share_of_its_oxygens_on_Si": 0.25, "share_of_its_oxygens_on_Hf": 0.0}, "Ti": {"effective_coordination_number": 4.38, "oxygen_bond_angstrom": 1.87, "share_of_its_oxygens_on_Si": 0.42, "share_of_its_oxygens_on_Hf": 0.58}}, "Si_O_Si_bridges": 41, "oxygens_on_one_Si": 14, "O_O_bonds": 0}, "structure_from_the_learned_potentials": {"cell_angstrom": [10.5, 10.5, 29.0], "elements": "Si O Si O O O O O O Si O O O O Si Si O Si O Si O O O O Si O Si Si O O Si O O Si Si Si O O O Si O Si O O O Si Si Si Si O O O O O O O O O O O Si Si O O Si O O Si O O O O Hf O O O O O O O O O O O Hf Hf Hf O Hf O O O O O Hf Hf O O Hf O Hf O O O Hf O O O O Hf Hf O O Hf O O O O Hf Hf O O Hf Hf O O Hf O O Hf O O O Hf Hf O O O Hf O Hf O Hf O O Ti O O Ti O O C O O O O O O O O Ti Ti O O O Ti Ti C", "tags": "111010101100101011100001100001100000100110101101111001101110001000011100111121222112111212221112212122221211222122212111211211122111122112212222111111111111111111111111", "positions_angstrom": [[2.566, 8.695, 11.418], [10.319, 0.841, 10.226], [0.2, 8.801, 14.385], [9.895, 1.526, 6.061], [5.906, 3.085, 12.336], [2.95, 8.216, 5.338], [3.828, 8.328, 12.365], [3.954, 6.67, 8.763], [7.838, 4.992, 12.385], [9.361, 3.638, 16.407], [7.539, 0.433, 5.292], [5.524, 9.154, 5.263], [1.472, 7.481, 11.559], [8.316, 4.594, 7.704], [6.333, 9.729, 10.738], [4.426, 3.384, 8.586], [3.611, 1.873, 12.333], [7.234, 4.58, 8.869], [1.962, 2.168, 10.383], [0.412, 2.685, 6.603], [1.203, 8.597, 7.25], [1.874, 0.763, 8.228], [1.94, 2.366, 6.187], [7.354, 5.966, 9.809], [8.392, 5.179, 10.854], [10.326, 4.081, 6.038], [7.068, 9.426, 5.734], [8.041, 10.284, 8.333], [0.317, 2.795, 8.232], [5.472, 8.72, 9.814], [2.161, 1.37, 11.794], [9.375, 7.399, 7.284], [2.1, 6.208, 6.833], [9.219, 7.242, 5.666], [4.06, 9.236, 5.993], [2.875, 1.327, 7.038], [0.842, 1.588, 12.716], [3.12, 4.274, 8.258], [8.546, 5.795, 5.341], [6.33, 4.58, 12.721], [6.65, 8.846, 12.049], [1.636, 7.568, 6.06], [9.659, 7.619, 14.8], [5.764, 4.244, 8.233], [8.023, 3.741, 10.09], [4.953, 2.086, 11.442], [8.265, 1.59, 6.169], [4.179, 8.258, 8.986], [0.556, 6.801, 10.401], [4.65, 2.935, 10.118], [7.663, 10.122, 9.89], [0.289, 7.352, 5.133], [3.415, 0.221, 5.994], [9.866, 5.818, 10.954], [2.906, 8.746, 9.829], [9.588, 9.929, 7.997], [5.361, 5.804, 12.561], [5.604, 0.646, 11.121], [8.97, 2.466, 15.377], [7.849, 1.303, 7.748], [10.303, 8.498, 8.047], [2.657, 5.803, 8.307], [1.47, 5.93, 9.397], [7.112, 9.356, 7.366], [8.732, 4.411, 6.16], [4.313, 8.902, 7.544], [8.168, 8.371, 5.132], [0.894, 1.62, 9.257], [2.169, 10.244, 11.673], [10.395, 8.032, 9.585], [4.19, 2.051, 7.684], [7.878, 3.098, 5.667], [4.133, 10.118, 18.353], [2.655, 3.716, 18.187], [9.308, 5.769, 18.372], [6.071, 3.809, 18.292], [0.708, 4.308, 23.867], [4.248, 6.057, 20.251], [4.209, 4.308, 23.867], [0.709, 9.557, 23.868], [9.461, 1.899, 21.858], [2.313, 0.715, 18.339], [6.332, 4.238, 14.541], [7.709, 9.556, 23.867], [8.038, 9.705, 18.072], [4.299, 4.853, 18.633], [6.012, 7.576, 19.79], [4.21, 9.556, 23.867], [2.425, 7.514, 19.82], [5.96, 9.874, 22.048], [5.958, 1.901, 21.858], [9.46, 9.873, 22.047], [7.646, 0.77, 19.884], [2.659, 6.222, 18.266], [2.504, 7.536, 16.426], [2.458, 8.406, 23.438], [4.206, 7.116, 23.805], [0.78, 6.059, 20.121], [9.46, 3.157, 23.44], [0.424, 3.822, 16.636], [4.21, 5.742, 22.337], [7.711, 4.307, 23.868], [7.712, 7.115, 23.808], [4.211, 1.867, 23.814], [9.516, 7.315, 19.743], [2.459, 4.626, 22.049], [4.196, 0.778, 20.224], [0.701, 8.666, 20.165], [9.46, 4.621, 22.045], [5.96, 3.156, 23.441], [9.46, 8.406, 23.439], [0.573, 3.285, 19.573], [0.709, 7.115, 23.811], [4.211, 0.494, 22.342], [2.454, 7.152, 21.854], [7.772, 3.352, 20.141], [0.71, 1.866, 23.813], [0.669, 6.547, 16.794], [5.676, 7.67, 16.522], [0.965, 4.917, 18.223], [2.461, 1.904, 21.859], [5.923, 7.831, 14.523], [9.419, 2.038, 19.65], [2.459, 3.158, 23.442], [9.705, 0.581, 18.23], [0.672, 0.794, 20.241], [2.436, 2.232, 19.684], [5.961, 4.624, 22.049], [5.96, 7.15, 21.856], [5.894, 2.084, 19.657], [4.164, 8.596, 19.816], [4.24, 3.323, 20.013], [7.624, 6.005, 20.216], [7.711, 0.492, 22.34], [0.709, 5.743, 22.338], [9.807, 8.626, 18.123], [4.133, 6.383, 16.171], [7.71, 1.865, 23.81], [0.711, 0.494, 22.341], [1.693, 8.334, 14.786], [7.712, 5.741, 22.338], [9.463, 7.149, 21.856], [5.959, 8.407, 23.437], [2.461, 9.878, 22.05], [4.095, 8.958, 16.594], [8.839, 0.686, 15.027], [8.635, 0.747, 13.14], [6.032, 9.019, 18.205], [7.675, 4.616, 18.864], [7.718, 10.486, 16.213], [8.664, 5.052, 15.929], [6.117, 3.16, 14.985], [2.083, 4.839, 14.165], [7.79, 7.75, 16.843], [5.868, 6.342, 18.199], [3.296, 3.126, 15.147], [5.91, 2.134, 15.435], [5.389, 1.107, 18.024], [2.094, 8.756, 18.107], [7.853, 8.504, 19.854], [10.063, 0.398, 12.097], [0.717, 9.988, 18.782], [10.324, 10.172, 15.228], [8.75, 3.238, 17.908], [10.444, 9.266, 12.823], [9.3, 6.754, 16.37], [5.456, 7.704, 12.868], [2.666, 3.974, 14.665]]}, "structure_after_r2SCAN": {"cell_angstrom": [10.5, 10.5, 29.0], "elements": "Si O Si O O O O O O Si O O O O Si Si O Si O Si O O O O Si O Si Si O O Si O O Si Si Si O O O Si O Si O O O Si Si Si Si O O O O O O O O O O O Si Si O O Si O O Si O O O O Hf O O O O O O O O O O O Hf Hf Hf O Hf O O O O O Hf Hf O O Hf O Hf O O O Hf O O O O Hf Hf O O Hf O O O O Hf Hf O O Hf Hf O O Hf O O Hf O O O Hf Hf O O O Hf O Hf O Hf O O Ti O O Ti O O C O O O O O O O O Ti Ti O O O Ti Ti C", "tags": "111010101100101011100001100001100000100110101101111001101110001000011100111121222112111212221112212122221211222122212111211211122111122112212222111111111111111111111111", "positions_angstrom": [[2.483, 8.726, 11.405], [10.235, 0.943, 10.146], [-0.205, 9.244, 14.256], [9.895, 1.526, 6.061], [5.833, 3.134, 12.357], [2.95, 8.216, 5.338], [3.754, 8.352, 12.328], [3.954, 6.67, 8.763], [7.799, 4.988, 12.393], [8.885, 4.129, 16.301], [7.539, 0.433, 5.292], [5.524, 9.154, 5.263], [1.374, 7.533, 11.577], [8.316, 4.594, 7.704], [6.294, 9.779, 10.734], [4.426, 3.384, 8.586], [3.555, 1.883, 12.336], [7.234, 4.58, 8.87], [1.958, 2.159, 10.363], [0.412, 2.685, 6.603], [1.203, 8.597, 7.25], [1.874, 0.763, 8.228], [1.94, 2.366, 6.187], [7.35, 5.962, 9.807], [8.366, 5.167, 10.867], [10.326, 4.081, 6.038], [7.068, 9.426, 5.734], [8.041, 10.284, 8.333], [0.317, 2.795, 8.232], [5.417, 8.755, 9.836], [2.104, 1.384, 11.794], [9.375, 7.399, 7.284], [2.1, 6.208, 6.833], [9.219, 7.242, 5.666], [4.06, 9.236, 5.993], [2.875, 1.327, 7.038], [0.756, 1.698, 12.641], [3.12, 4.274, 8.258], [8.546, 5.795, 5.341], [6.265, 4.637, 12.706], [6.625, 8.928, 12.055], [1.636, 7.568, 6.06], [9.198, 8.153, 14.737], [5.764, 4.244, 8.233], [8.008, 3.732, 10.093], [4.899, 2.122, 11.456], [8.265, 1.59, 6.169], [4.142, 8.268, 8.992], [0.524, 6.798, 10.403], [4.614, 2.974, 10.128], [7.63, 10.144, 9.881], [0.289, 7.352, 5.133], [3.415, 0.221, 5.994], [9.848, 5.794, 10.948], [2.846, 8.744, 9.816], [9.588, 9.929, 7.997], [5.344, 5.882, 12.436], [5.565, 0.696, 11.099], [8.488, 2.975, 15.241], [7.849, 1.303, 7.748], [10.303, 8.498, 8.047], [2.657, 5.803, 8.307], [1.48, 5.945, 9.415], [7.112, 9.356, 7.366], [8.732, 4.411, 6.16], [4.313, 8.902, 7.544], [8.168, 8.371, 5.132], [0.896, 1.638, 9.238], [2.096, 10.264, 11.686], [10.364, 8.018, 9.574], [4.19, 2.051, 7.684], [7.878, 3.098, 5.667], [3.674, 10.688, 18.213], [2.196, 4.245, 18.079], [8.858, 6.286, 18.273], [5.609, 4.39, 18.246], [0.216, 4.932, 23.754], [3.744, 6.664, 20.147], [3.718, 4.933, 23.754], [0.217, 10.182, 23.754], [8.969, 2.523, 21.744], [1.825, 1.247, 18.225], [6.091, 4.428, 14.513], [7.218, 10.181, 23.753], [7.597, 10.102, 17.767], [3.82, 5.402, 18.569], [5.548, 8.187, 19.668], [3.719, 10.181, 23.754], [1.964, 8.072, 19.697], [5.468, 10.499, 21.934], [5.466, 2.526, 21.745], [8.969, 10.498, 21.933], [7.151, 1.435, 19.941], [2.199, 6.758, 18.154], [2.042, 8.045, 16.324], [1.967, 9.031, 23.325], [3.714, 7.741, 23.692], [0.312, 6.646, 19.988], [8.969, 3.782, 23.327], [-0.054, 4.29, 16.558], [3.718, 6.366, 22.224], [7.22, 4.932, 23.755], [7.22, 7.74, 23.694], [3.719, 2.492, 23.701], [9.038, 7.869, 19.625], [1.968, 5.25, 21.936], [3.704, 1.367, 20.093], [0.208, 9.246, 20.045], [8.969, 5.246, 21.932], [5.468, 3.781, 23.328], [8.969, 9.03, 23.325], [0.081, 3.836, 19.45], [0.218, 7.74, 23.698], [3.719, 1.119, 22.228], [1.962, 7.777, 21.74], [7.363, 3.976, 20.071], [0.219, 2.491, 23.7], [0.226, 7.004, 16.642], [5.182, 8.153, 16.403], [0.503, 5.426, 18.118], [1.97, 2.529, 21.746], [5.722, 7.959, 14.466], [8.92, 2.551, 19.548], [1.968, 3.783, 23.329], [9.162, 1.027, 18.142], [0.184, 1.372, 20.107], [1.951, 2.778, 19.573], [5.469, 5.249, 21.936], [5.469, 7.774, 21.742], [5.416, 2.656, 19.574], [3.698, 9.189, 19.671], [3.749, 3.902, 19.938], [7.137, 6.623, 20.078], [7.219, 1.116, 22.227], [0.218, 6.368, 22.224], [9.387, 9.051, 17.919], [3.635, 6.903, 15.995], [7.218, 2.49, 23.696], [0.22, 1.118, 22.228], [1.282, 8.786, 14.644], [7.22, 6.365, 22.225], [8.971, 7.774, 21.742], [5.468, 9.031, 23.324], [1.969, 10.502, 21.937], [3.63, 9.471, 16.46], [8.486, 1.192, 14.809], [8.372, 1.216, 12.929], [5.577, 9.591, 18.038], [7.237, 5.162, 18.784], [7.318, 10.929, 15.904], [8.234, 5.569, 15.831], [5.657, 3.392, 14.942], [1.418, 5.59, 14.055], [7.313, 8.252, 16.753], [5.309, 6.942, 18.092], [3.044, 4.052, 14.683], [5.263, 2.415, 15.347], [4.942, 1.674, 17.927], [1.613, 9.283, 17.984], [7.41, 9.105, 19.656], [9.836, 0.705, 11.989], [0.239, 10.517, 18.662], [9.98, 10.686, 15.01], [8.24, 3.724, 17.783], [10.094, 9.546, 12.65], [8.875, 7.256, 16.3], [5.397, 7.765, 12.797], [2.225, 4.824, 14.38]]}, "run_times": ["melt and quench of 2 cells with the learned potential PET-MAD, 64 runs (168 atoms): 2,254 to 6,858 s each on 4 vCPUs (AMD EPYC, Intel Xeon).", "r²SCAN relaxation, 124 runs (168 atoms): 97 to 1,110 s each on 16 vCPUs (AMD EPYC, Intel Xeon).", "HSE06 single point, 4 runs (168 atoms): 434 to 783 s each on 16 vCPUs (AMD EPYC, Intel Xeon)."]}